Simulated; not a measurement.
{"formula": "K6OTe2", "space_group": "P-3m1", "property": "effective masses", "method": {"name": "r²SCAN+rVV10 without spin–orbit coupling or phonons, as the bare bands' conductivity masses, averaged over each edge's carriers at 300 K", "program": "The DFT code and BoltzTraP2 26.3.1", "known_error": "We have no test on bands as narrow as its holes', whose masses depend strongly on the functional, and whose real carriers often hop as small polarons, while in our tests the electrons' masses of 12 semiconductors were 8% off HSE06's."}, "notes": ["A carrier's mass is the harmonic mean over directions.", "The distance to the next band is the least at one k-point, among the states within 0.1 eV of the edge.", "Spin–orbit coupling on its heavy atoms can change the masses markedly.", "The remaining notes are on the crystal's structure and ground state.", "The gap in r²SCAN+rVV10 is typically 20 to 30% too narrow, by our tests."], "values": {"electron_mass_mₑ": 0.35, "electron_masses_by_direction_mₑ": {"in the ab plane": 0.35, "along c": 0.33}, "electron_density_of_states_mass_mₑ": 0.33, "effective_density_of_conduction_states_at_300_K_per_cm3": 4.8e+18, "conduction_bottom_at": "Γ", "distance_to_the_next_conduction_band_eV": 1.95, "hole_mass_mₑ": 6.4, "hole_masses_by_direction_mₑ": {"in the ab plane": 6.8, "along c": 5.7}, "hole_density_of_states_mass_mₑ": 6.9, "effective_density_of_valence_states_at_300_K_per_cm3": 4.6e+20, "valence_top_at": "Γ", "distance_to_the_next_valence_band_eV": 0.0}, "structure": {"cell": {"a": 7.495, "c": 5.884}, "sites": [["K", "6i", 0.1707, 0.8293, 0.2237], ["O", "1a", 0, 0, 0], ["Te", "2d", "1/3", "2/3", 0.7318]], "relaxed_in": "r²SCAN+rVV10", "starting_structure": "a calculated one from the Alexandria database"}, "ground_state": {"method": "r²SCAN+rVV10", "program": "dft", "energy_above_hull_meV_per_atom": 0, "magnetic_order": "none"}, "notes_on_the_results": {"notes": ["Two bands meet at the valence top, to within 5 meV."]}, "run_times": {"this_property": ["r²SCAN+rVV10 single point with band energies, 3 runs (9 atoms, 36 k-points): from 13 s (bands at 18 k-points) to 21 s (bands at 53 k-points) on 4 vCPUs (Intel Xeon), summing to 48 s.", "r²SCAN+rVV10 single point with band energies, 3 runs (9 atoms, 36 k-points): from 9 s (bands at 136 k-points) to 10 s (bands at 320 k-points) on 16 vCPUs, summing to 29 s.", "BoltzTraP2, band interpolation and Boltzmann transport (9 atoms, 5 bands, 214 irreducible k-points): 12 s on 4 vCPUs (AMD EPYC).", "Together these used 12 vCPU-minutes."]}}